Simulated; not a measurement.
{"formula": "SrCu2O2", "space_group": "I4_1/amd", "property": "relaxed structure and ground state", "method": {"name": "BEEF-vdW", "program": "VASP 6.6.1", "in_general": "The crystal is relaxed with density functional theory in VASP, a plane-wave PAW code, using BEEF-vdW, a nonlocal van der Waals functional that was trained on molecules, solids and surfaces, with spin. DFT starts from a learned potential's guess (PET-MAD or PET-OMat) where that lies near the starting structure, and from the starting structure too where the guess goes far. A few collinear magnetic orders are tried wherever a moment survives, and the relaxation keeps the starting symmetry unless such an order lowers it. All this is at 0 K, for perfectly ordered crystals, without zero-point energy, spin–orbit coupling or a Hubbard U. VASP gives the energies, forces and stresses, and our own optimiser moves the atoms and the cell, with the stress corrected for the finite cutoff."}, "structure": {"origin_choice": 2, "cell": {"a": 5.606, "c": 9.892}, "sites": [["Sr", "4a", 0, 0.75, 0.125], ["Cu", "8d", 0, 0, 0.5], ["O", "8e", 0, 0.25, 0.1251]], "relaxed_in": "BEEF-vdW", "starting_structure": "a calculated one from the Materials Project", "before_relaxation": {"space_group": "I4_1/amd", "origin_choice": 2, "cell": {"a": 5.451, "c": 9.829}, "sites": [["Sr", "4a", 0, 0.75, 0.125], ["Cu", "8d", 0, 0, 0.5], ["O", "8e", 0, 0.25, 0.1248]]}}, "values": {"volume_Å3_per_atom": 15.55, "density_g_per_cm3": 5.27, "formation_energy_eV_per_atom": -1.436, "band_gap_eV": 1.84, "least_direct_gap_eV": 1.84, "magnetic_order": "none"}, "notes_on_the_results": {"notes": ["Relaxed SrCu₂O₂: space group I4_1/amd, 10 atoms in the primitive cell, 15.55 Å³ per atom, 5.27 g/cm³", "Neighbours: Sr has 6 O (2 at 2.47 and 4 at 2.80 Å, the nearest two 180° apart) [SrO₆ octahedron, uneven bonds]. Cu has 2 O at 1.87 Å (180° apart) and 2 Cu at 2.80 Å. O has 2 Cu at 1.87 Å (97° apart) and 3 Sr (1 at 2.47 and 2 at 2.80 Å). The shortest Sr–Cu distance is 3.37 Å and Sr–Sr 3.74 Å.", "Formation energy: −1.436 eV per atom, from fcc Sr (space group Fm-3m), fcc Cu (space group Fm-3m) and O₂ molecules.", "Magnetism: no moments survive from a start with parallel spins.", "Band gap (BEEF-vdW): 1.84 eV, direct, at Γ."]}, "run_times": {"this_calculation": ["VASP, BEEF-vdW single point, 2 runs (10 atoms): 51 s (32 k-points, spin-polarised, light settings) and 1.8 min (147 k-points) on 16 vCPUs (AMD EPYC).", "The learned potential PET-OMat, finite-difference Hessian to precondition DFT's relaxation (10 atoms): 8 s on 4 vCPUs (Intel Xeon).", "VASP, BEEF-vdW relaxation (10 atoms, 32 k-points, 3 steps): 3.4 min on 16 vCPUs (AMD EPYC).", "VASP, BEEF-vdW single point with band energies (10 atoms, 75 k-points, bands at 64 k-points): 1.9 min on 16 vCPUs (AMD EPYC).", "Together these used 2.1 vCPU-hours."]}}